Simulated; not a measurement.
{"material": "amorphous SiO₂/largely crystalline HfO₂ with an oxide layer of Ce, at 3.6×10¹⁴ cations/cm²", "family": "thinner and thicker dipole layers between amorphous silica and largely crystalline hafnia", "design": {"dopant": "Ce", "codopant": null, "share": 50, "cations": 4}, "added_cations_1e14_per_cm2": {"Ce": 3.63}, "method": "Learned potentials made this structure. NEP89 quenched the two films, and PET-MAD relaxed them, and then, with every mass set to 25 u, melted the middle of the stack at 5000 K, held it at 3200 K for 4.5 ps, cooled it to 1400 K in 9 ps and then to 100 K, and relaxed it. r²SCAN at 500 eV (PAW, Γ point, dipole correction) then relaxed it for up to 12 steps, towards 0.12 eV/Å. Atoms tagged 0 stayed where the potentials put them, and those tagged 2 moved as one body. The undoped stacks' and crystalline oxides' values were calculated beforehand in the DFT code, with the same PAW files. A threshold shift is the vacuum step of a blank, which is the same stack with a layer of HfO₂, less this stack's. The blank's layer has as many cations as this one. What HSE06 adds to the blank is taken from a blank with eight. No cell was tested for whether bonds still join the silica to the hafnia.", "check_against_measurements": "At this dose the method failed its check. With La, Al and Y, mean shifts from the blank were 0.165 V off, where predicting no shift gives 0.166, though the three came out in the measured order. From the stack with no layer, which wasn't the check's zero, they were 0.05 V off. The measured values were interpolated or scaled from other doses, and the other elements and quantities are unchecked at this one. No measured shift was compared for Ce.", "limits": "There is no silicon channel, gate metal or fixed charge, and the layer was put at the interface by hand. The potentials have no explicit long-range electrostatics. PET-MAD's energies favour large dipoles more than r²SCAN's do, so it probably exaggerates differences between layers. The slab's free faces can set its gap. The melt's height is fixed by an assumed volume for each oxide, which the added thickness mostly repeats.", "note": "This is one small glass. Its step scatters from glass to glass by 0.6 to 1.2 V, depending on the layer, so only the mean of many is a prediction. A state's shares are as the DFT code divides it among the atoms, and another division would give other shares.", "zero_of_the_shifts": "The blank only adds HfO₂ to HfO₂, which should shift nothing, yet its vacuum step lies 0.21 ± 0.05 V from that of the stack with no layer, for an unknown cause. So the zero of these shifts is unsure by about that much, and those from the blank were mostly more negative than the measured ones.", "threshold_shift_of_all_cells_V": {"mean": -0.343, "standard_error": 0.061, "cells": 125, "mean_from_the_stack_with_no_layer": -0.133}, "r2SCAN": {"vacuum_step_hafnia_less_silica_eV": -0.89, "slab_gap_eV": 0.856, "highest_filled_state_shares": {"O": 0.96, "Si": 0.0, "Hf": 0.04, "Ce": 0.0}, "lowest_empty_state_shares": {"O": 0.03, "Si": 0.0, "Hf": 0.0, "Ce": 0.96}, "threshold_shift_V": -0.027, "largest_force_left_eV_per_angstrom": 0.109, "dopants": {"Ce": {"effective_coordination_number": 3.92, "oxygen_bond_angstrom": 2.179, "share_of_its_oxygens_on_Si": 0.27, "share_of_its_oxygens_on_Hf": 0.73}}, "Si_O_Si_bridges": 43, "oxygens_on_one_Si": 10, "O_O_bonds": 0}, "structure_from_the_learned_potentials": {"cell_angstrom": [10.5, 10.5, 28.0], "elements": "O Si O O O O O O Si Si O O O Si O O O Si O O Si O O O Si Si O Si Si Si Si O O O O O O Si Si O Si O Si O O O O O Si Si O O O Si O O O Si O O Si O Si O O Si Si O O O O O Hf O O O Hf O O O O O O O O O Hf O Hf O O O O O O O Hf O O O O O Hf O Hf O O O Hf O Hf Hf Hf O O O Hf O Hf Hf O O O Hf Hf O Hf O Hf O O Hf O O O Hf O Hf Hf Hf O Hf O O O Ce O Ce O Ce O Ce O O O O", "tags": "110000110001111101010001101100011000100010010101110001001001010101101000212111222211222212122122111221111212222212121111211221222122111112122111111111111111", "positions_angstrom": [[0.934, 1.333, 12.97], [0.668, 1.299, 9.317], [7.84, 9.416, 5.755], [8.157, 5.403, 7.545], [1.144, 0.239, 6.002], [3.814, 4.537, 5.743], [6.571, 8.328, 10.164], [6.947, 0.735, 9.688], [5.002, 1.686, 6.278], [2.759, 5.348, 6.705], [5.724, 2.92, 5.532], [4.925, 9.718, 13.469], [4.854, 10.135, 10.6], [4.284, 9.427, 11.985], [1.002, 5.049, 11.461], [5.377, 5.88, 10.067], [7.448, 3.324, 9.053], [10.423, 4.018, 10.882], [1.737, 1.59, 8.124], [2.725, 9.816, 12.261], [8.158, 5.497, 5.917], [0.932, 2.723, 5.804], [3.029, 6.828, 6.124], [9.355, 4.834, 9.955], [9.506, 9.274, 11.954], [9.995, 9.21, 8.808], [9.749, 8.78, 10.378], [9.827, 1.709, 12.815], [6.322, 9.556, 6.322], [4.019, 7.942, 6.74], [8.679, 4.283, 8.595], [0.59, 4.645, 14.374], [5.564, 3.754, 14.612], [1.177, 5.092, 6.604], [6.14, 9.698, 7.939], [0.122, 8.522, 5.759], [0.161, 8.697, 12.972], [4.744, 5.787, 8.602], [5.435, 4.437, 5.986], [9.903, 0.354, 8.857], [4.071, 3.88, 13.867], [5.652, 0.36, 5.661], [0.051, 3.935, 6.382], [2.42, 7.813, 14.39], [9.838, 3.474, 7.777], [5.244, 2.711, 10.203], [8.956, 8.503, 7.795], [8.109, 8.814, 12.618], [2.032, 0.728, 11.885], [6.32, 2.155, 9.154], [4.578, 7.365, 8.176], [5.369, 8.294, 5.908], [9.338, 4.465, 5.428], [5.788, 7.142, 11.042], [8.583, 6.984, 5.517], [2.973, 9.179, 6.649], [0.398, 2.716, 10.054], [1.333, 9.26, 6.606], [5.412, 1.902, 7.823], [4.304, 3.91, 12.275], [9.041, 8.372, 6.173], [4.419, 7.832, 11.645], [1.845, 1.586, 6.505], [6.626, 6.561, 12.268], [5.596, 4.886, 7.549], [4.668, 2.454, 11.667], [6.134, 9.801, 9.585], [3.397, 1.702, 6.095], [3.619, 5.391, 14.272], [3.217, 5.222, 8.288], [0.969, 8.95, 8.163], [6.674, 5.241, 5.288], [6.534, 7.81, 22.286], [3.92, 6.292, 19.071], [10.49, 6.071, 22.659], [9.082, 4.196, 16.26], [8.104, 9.714, 17.198], [8.917, 2.111, 14.121], [2.432, 9.568, 22.707], [5.237, 9.559, 22.656], [2.751, 4.312, 20.883], [0.031, 4.323, 20.696], [9.082, 9.842, 19.009], [9.53, 2.358, 19.112], [2.433, 6.062, 22.7], [8.007, 0.813, 20.895], [6.533, 0.811, 22.283], [7.679, 9.564, 22.712], [8.159, 6.326, 16.953], [0.038, 0.814, 20.699], [8.748, 5.351, 18.556], [10.483, 2.575, 22.65], [2.756, 0.812, 20.891], [8.85, 7.919, 15.784], [5.288, 7.804, 20.698], [8.009, 7.817, 20.902], [7.583, 7.355, 13.827], [7.48, 7.876, 17.979], [3.978, 9.252, 19.115], [5.28, 4.309, 20.69], [2.427, 2.567, 22.701], [10.009, 10.411, 16.657], [5.812, 1.312, 18.387], [6.255, 9.873, 18.245], [8.44, 3.391, 17.95], [0.039, 7.828, 20.707], [2.623, 10.182, 15.673], [8.003, 4.318, 20.889], [3.871, 6.062, 21.173], [7.674, 2.564, 22.701], [9.121, 6.067, 21.186], [1.283, 4.316, 22.279], [0.143, 0.6, 18.588], [5.286, 0.806, 20.695], [3.159, 2.678, 14.43], [5.236, 6.055, 22.651], [5.492, 7.969, 18.524], [7.636, 1.401, 17.318], [5.275, 5.566, 15.548], [3.969, 8.771, 15.073], [5.232, 2.562, 22.648], [3.215, 1.759, 11.615], [1.195, 7.765, 16.932], [1.289, 7.817, 22.289], [1.284, 0.816, 22.284], [1.273, 1.97, 17.541], [3.872, 9.563, 21.178], [7.679, 6.06, 22.71], [9.116, 2.568, 21.176], [5.67, 7.46, 14.858], [10.489, 9.575, 22.67], [3.867, 2.563, 21.172], [6.51, 3.324, 18.466], [4.097, 2.537, 18.919], [4.085, 7.943, 16.994], [4.821, 4.462, 18.547], [7.388, 5.589, 15.115], [6.529, 4.312, 22.278], [2.423, 8.086, 18.484], [9.125, 9.568, 21.19], [2.757, 7.815, 20.894], [9.168, 4.321, 14.286], [5.001, 1.282, 16.555], [1.482, 9.713, 18.845], [6.079, 5.882, 17.474], [6.467, 1.261, 14.619], [9.304, 0.44, 11.969], [0.647, 9.055, 15.397], [3.996, 4.34, 16.784], [2.944, 2.087, 16.488], [1.332, 0.397, 10.475], [1.206, 6.26, 13.243], [7.103, 10.035, 15.347], [9.236, 6.135, 13.399], [9.662, 3.271, 12.176], [5.728, 1.72, 12.656]]}, "structure_after_r2SCAN": {"cell_angstrom": [10.5, 10.5, 28.0], "elements": "O Si O O O O O O Si Si O O O Si O O O Si O O Si O O O Si Si O Si Si Si Si O O O O O O Si Si O Si O Si O O O O O Si Si O O O Si O O O Si O O Si O Si O O Si Si O O O O O Hf O O O Hf O O O O O O O O O Hf O Hf O O O O O O O Hf O O O O O Hf O Hf O O O Hf O Hf Hf Hf O O O Hf O Hf Hf O O O Hf Hf O Hf O Hf O O Hf O O O Hf O Hf Hf Hf O Hf O O O Ce O Ce O Ce O Ce O O O O", "tags": "110000110001111101010001101100011000100010010101110001001001010101101000212111222211222212122122111221111212222212121111211221222122111112122111111111111111", "positions_angstrom": [[0.986, 1.339, 12.916], [0.682, 1.268, 9.308], [7.84, 9.416, 5.755], [8.157, 5.403, 7.545], [1.144, 0.239, 6.002], [3.814, 4.537, 5.743], [6.63, 8.354, 10.139], [6.961, 0.75, 9.686], [5.002, 1.686, 6.278], [2.759, 5.348, 6.705], [5.724, 2.92, 5.532], [5.069, 9.745, 13.369], [4.845, 10.126, 10.512], [4.361, 9.434, 11.919], [1.121, 5.014, 11.338], [5.419, 5.892, 10.049], [7.448, 3.324, 9.053], [10.484, 4.02, 10.812], [1.737, 1.59, 8.124], [2.815, 9.832, 12.244], [8.158, 5.497, 5.917], [0.932, 2.723, 5.804], [3.029, 6.828, 6.124], [9.382, 4.839, 9.942], [9.569, 9.335, 11.899], [9.995, 9.21, 8.808], [9.794, 8.762, 10.362], [9.892, 1.724, 12.74], [6.322, 9.556, 6.322], [4.019, 7.942, 6.74], [8.679, 4.283, 8.595], [0.717, 4.606, 14.235], [5.709, 3.776, 14.416], [1.177, 5.092, 6.604], [6.14, 9.698, 7.939], [0.122, 8.522, 5.759], [0.224, 8.821, 12.934], [4.744, 5.787, 8.602], [5.435, 4.437, 5.986], [9.903, 0.354, 8.857], [4.176, 3.891, 13.776], [5.652, 0.36, 5.661], [0.051, 3.935, 6.382], [2.553, 7.79, 14.201], [9.838, 3.474, 7.777], [5.224, 2.766, 10.12], [8.956, 8.503, 7.795], [8.159, 8.891, 12.528], [2.079, 0.715, 11.836], [6.327, 2.159, 9.134], [4.578, 7.365, 8.176], [5.369, 8.294, 5.908], [9.338, 4.465, 5.428], [5.886, 7.145, 11.005], [8.583, 6.984, 5.517], [2.973, 9.179, 6.649], [0.415, 2.685, 10.034], [1.333, 9.26, 6.606], [5.412, 1.902, 7.823], [4.291, 3.95, 12.173], [9.041, 8.372, 6.173], [4.519, 7.828, 11.641], [1.845, 1.586, 6.505], [6.798, 6.565, 12.177], [5.596, 4.886, 7.549], [4.648, 2.494, 11.57], [6.164, 9.811, 9.561], [3.397, 1.702, 6.095], [3.73, 5.399, 14.201], [3.217, 5.222, 8.288], [0.969, 8.95, 8.163], [6.674, 5.241, 5.288], [6.817, 7.704, 22.049], [4.173, 6.195, 18.847], [10.774, 5.965, 22.422], [9.223, 4.169, 16.09], [8.304, 9.634, 17.009], [8.951, 2.104, 14.021], [2.716, 9.461, 22.469], [5.52, 9.453, 22.418], [3.034, 4.206, 20.645], [0.315, 4.217, 20.459], [9.342, 9.734, 18.774], [9.789, 2.281, 18.888], [2.716, 5.956, 22.463], [8.29, 0.707, 20.658], [6.816, 0.704, 22.045], [7.962, 9.458, 22.475], [8.392, 6.26, 16.802], [0.321, 0.708, 20.462], [9.012, 5.31, 18.401], [10.766, 2.469, 22.413], [3.04, 0.706, 20.654], [9.07, 7.871, 15.628], [5.571, 7.698, 20.46], [8.293, 7.711, 20.664], [7.754, 7.399, 13.727], [7.697, 7.793, 17.814], [4.2, 9.132, 18.877], [5.563, 4.203, 20.453], [2.71, 2.46, 22.464], [10.179, 10.394, 16.424], [6.069, 1.217, 18.176], [6.432, 9.772, 17.971], [8.672, 3.344, 17.792], [0.323, 7.722, 20.469], [2.843, 10.113, 15.55], [8.287, 4.212, 20.652], [4.154, 5.955, 20.936], [7.957, 2.458, 22.464], [9.405, 5.961, 20.948], [1.566, 4.21, 22.042], [0.365, 0.53, 18.358], [5.569, 0.7, 20.458], [3.303, 2.655, 14.315], [5.519, 5.949, 22.414], [5.705, 7.859, 18.315], [7.884, 1.296, 17.187], [5.465, 5.556, 15.394], [4.121, 8.698, 14.927], [5.515, 2.456, 22.411], [3.211, 1.779, 11.506], [1.403, 7.611, 16.738], [1.572, 7.711, 22.052], [1.567, 0.71, 22.047], [1.432, 1.912, 17.271], [4.156, 9.457, 20.941], [7.962, 5.954, 22.473], [9.4, 2.461, 20.939], [5.862, 7.448, 14.697], [10.772, 9.469, 22.433], [4.15, 2.457, 20.934], [6.745, 3.25, 18.238], [4.341, 2.421, 18.676], [4.267, 7.784, 16.772], [5.056, 4.362, 18.338], [7.584, 5.576, 14.923], [6.812, 4.205, 22.041], [2.618, 7.971, 18.285], [9.409, 9.461, 20.953], [3.041, 7.709, 20.657], [9.268, 4.344, 14.12], [5.268, 1.204, 16.313], [1.742, 9.664, 18.495], [6.319, 5.793, 17.29], [6.585, 1.146, 14.388], [9.354, 0.497, 11.854], [0.824, 9.02, 15.275], [4.214, 4.253, 16.594], [3.172, 1.997, 16.358], [1.359, 0.346, 10.446], [1.373, 6.194, 13.128], [7.313, 9.948, 15.14], [9.468, 6.182, 13.263], [9.743, 3.306, 12.134], [5.736, 1.738, 12.511]]}, "run_times": ["melt and quench of 2 cells with the learned potential PET-MAD, 64 runs (156 atoms): 2,606 to 5,207 s each on 4 vCPUs (AMD EPYC, Intel Xeon).", "r²SCAN relaxation, 128 runs (156 atoms): 310 to 4,120 s each on 16 vCPUs (AMD EPYC, Intel Xeon).", "HSE06 single point, 4 runs (156 atoms): 414 to 1,351 s each on 16 vCPUs (AMD EPYC)."]}